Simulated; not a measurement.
{"formula": "RbNbSi3O9", "space_group": "P-6c2", "property": "relaxed structure and formation energy", "method": {"name": "r²SCAN", "program": "dft", "known_error": "On oxides and halides in our tests, it missed measured formation enthalpies by 0.07 eV per atom and volumes by 1% on average. Its competing phases and elements may have used any of our builds. Put on one zero, their energies agreed within 0.13 meV per atom in nine of ten, but about one magnetic run in fifty ended in another state."}, "notes": ["A learned potential took the relaxation's first steps, and DFT finished it. No distortion of lower symmetry was looked for, except any that an order of spins or orbitals brings, so the crystal may be unstable against one.", "The hull is built from a list of measured and predicted phases of these elements, in the same method. Most of those were relaxed by a learned potential and then loosely by DFT, which in a few left the potential's cell as it was.", "In our tests the cohesive energies of 22 transition metals missed by 0.4 eV per atom on average, and a compound carries its elements' errors in proportion.", "A label such as O1 counts that element's sites, in the structure's order.", "The formation energy is relative to bcc Rb, bcc Nb, diamond Si and O₂ molecules.", "Our list of phases has no other structure of this formula, so none was compared.", "In a wide-gap oxide of Ti, V, Nb, Ta, Mo or W, the gap in r²SCAN is typically 0 to 15% below the measured edge of absorption, by our tests."], "values": {"formation_energy_eV_per_atom": -2.954, "energy_above_hull_meV_per_atom": 0, "cohesive_energy_eV_per_atom": 6.29, "band_gap_eV": 4.01, "gap_is_direct": true, "least_direct_gap_eV": 4.01, "density_g_per_cm3": 3.36, "volume_Å3_per_atom": 14.36, "magnetic_order": "none", "dimensions_of_bonding": 3, "is_polar": false, "nearest_neighbours_Å": {"Si–O": 1.61, "Nb–O": 1.97, "Rb–O": 2.96}, "neighbours": {"Rb": "12 O (6 at 2.96 and 6 at 3.53 Å)", "Nb": "6 O at 1.97 Å [NbO₆ octahedron]", "Si": "4 O (2 at 1.61 and 2 at 1.64 Å) [SiO₄ tetrahedron]", "O1": "2 Si at 1.64 Å (133° apart) and 2 Rb at 3.53 Å", "O2": "1 Si at 1.61 Å, 1 Nb at 1.97 Å (Si–O–Nb 143°) and 1 Rb at 2.96 Å"}, "shortest_distances_of_other_pairs_Å": {"Si–Si": 3.0, "Nb–Si": 3.4, "Rb–Si": 3.87, "Rb–Nb": 3.96}, "lowest_mixture_of_other_formulas": [{"formula": "RbNbSi2O7", "space_group": "P4bm", "share_of_atoms": 0.786, "formation_energy_eV_per_atom": -2.935, "structure_is_by_analogy": true}, {"formula": "SiO2", "space_group": "P3_221", "share_of_atoms": 0.214, "formation_energy_eV_per_atom": -3.021, "structure_is_from": "the Materials Project"}], "energy_above_that_mixture_meV_per_atom": -1}, "structure": {"cell": {"a": 6.863, "c": 9.859}, "sites": [["Rb", "2a", 0, 0, 0], ["Nb", "2c", "1/3", "2/3", 0], ["Si", "6k", 0.4588, 0.0528, 0.25], ["O", "6k", 0.4196, 0.2694, 0.25], ["O", "12l", 0.094, 0.4372, 0.1157]], "relaxed_in": "r²SCAN", "before_relaxation": {"source": "a guess, made by putting other elements into another crystal's structure, and relaxing or resizing it with learned potentials", "space_group": "P-6c2", "cell": {"a": 6.866, "c": 9.836}, "sites": [["Rb", "2a", 0, 0, 0], ["Nb", "2c", "1/3", "2/3", 0], ["Si", "6k", 0.4586, 0.0526, 0.25], ["O", "6k", 0.4196, 0.2696, 0.25], ["O", "12l", 0.0945, 0.4365, 0.1158]]}}, "notes_on_the_results": {"notes": ["Through its 6 O, Nb shares corners with 6 Si. Through its 4 O, Si shares corners with 2 Nb and 2 Si (Si–O–Si 133°). That count leaves out Rb.", "The relaxed crystal is itself among the listed phases, one built by analogy with a form of RbGe₃NbO₉.", "No moments survive from a start with parallel spins.", "The band gap is direct, at M. The conduction bands are as low at Γ, to within 0.01 eV."]}, "run_times": {"relaxation_and_ground_state": ["The learned potential PET-MAD, first guess at the structure, which DFT may not use (28 atoms): 11 s on 4 vCPUs (AMD EPYC).", "r²SCAN single point, 2 runs (28 atoms): 30 s (48 k-points, spin-polarised) and 36 s (144 k-points) on 4 vCPUs (Intel Xeon).", "r²SCAN relaxation (28 atoms, 48 k-points, 5 steps): 15 s on 16 vCPUs (Intel Xeon).", "r²SCAN single point with band energies (28 atoms, 48 k-points, bands at 33 k-points): 16 s on 16 vCPUs (Intel Xeon).", "r²SCAN single point with band energies (28 atoms, 48 k-points, bands at 8 k-points): 32 s on 4 vCPUs (Intel Xeon).", "Together these used 16 vCPU-minutes."]}}